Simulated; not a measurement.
{"formula": "EuMn4Al8", "space_group": "I4/mmm", "property": "relaxed structure and formation energy", "method": {"name": "r²SCAN", "program": "dft", "known_error": "On magnetic metals in our tests, it missed measured formation enthalpies by 0.08 eV per atom and volumes by 2% on average. Its competing phases and elements may have used one too. Put on one zero, their energies agreed within 0.13 meV per atom in nine of ten, but about one magnetic run in fifty ended in another state."}, "notes": ["A learned potential took the relaxation's first steps, and DFT finished it. No distortion of lower symmetry was looked for, except any that an order of spins or orbitals brings, so the crystal may be unstable against one.", "The hull is built from a list of measured and predicted phases of these elements, in the same method. Most of those were relaxed by a learned potential and then loosely by DFT, which in a few left the potential's cell as it was.", "In our tests the cohesive energies of 22 transition metals missed by 0.4 eV per atom on average, and a compound carries its elements' errors in proportion.", "The states at the Fermi level are averaged over about 0.1 eV.", "A label such as Al1 counts that element's sites, in the structure's order.", "Our list of phases has no other structure of this formula, so none was compared.", "r²SCAN puts Eu's filled 4f levels too high, which narrows the gap of a compound of divalent Eu or closes it, and its volume can be 5% too small. It also binds trivalent Eu too weakly, by about 0.6 eV for each Eu atom beyond its usual error, in our test against measurement.", "r²SCAN can give a metal moments that are too large, or that the real one lacks, and can choose the wrong order."], "caution": "Some of these results are doubtful; see the notes after them.", "structure": {"cell": {"a": 8.912, "c": 5.228}, "sites": [["Eu", "2a", 0, 0, 0], ["Mn", "8f", 0.25, 0.25, 0.25], ["Al", "8i", 0.3437, 0, 0], ["Al", "8j", 0.272, 0.5, 0]], "relaxed_in": "r²SCAN", "before_relaxation": {"source": "a calculated one from the Open Quantum Materials Database", "space_group": "I4/mmm", "cell": {"a": 8.869, "c": 5.181}, "sites": [["Eu", "2a", 0, 0, 0], ["Mn", "8f", 0.25, 0.25, 0.25], ["Al", "8i", 0.3378, 0, 0], ["Al", "8j", 0.271, 0.5, 0]]}}, "values": {"formation_energy_eV_per_atom": -0.314, "energy_above_hull_meV_per_atom": 12, "cohesive_energy_eV_per_atom": 3.69, "band_gap_eV": 0.0, "states_at_fermi_level_per_eV_per_atom": 0.5, "unenhanced_sommerfeld_coefficient_mJ_per_K2_per_mol_of_atoms": 1.18, "density_g_per_cm3": 4.7, "volume_Å3_per_atom": 15.97, "magnetic_order": "ferrimagnetic", "kind_of_order_is_decided_in_this_method": false, "net_moment_μB_per_formula_unit": 4.62, "dimensions_of_bonding": 3, "is_polar": false, "nearest_neighbours_Å": {"Mn–Al": 2.59, "Eu–Al": 3.06}, "neighbours": {"Eu": "12 Al (4 at 3.06 and 8 at 3.31 Å) and 8 Mn at 3.41 Å", "Mn": "8 Al (4 at 2.59 and 4 at 2.71 Å), 2 Mn at 2.61 Å and 2 Eu at 3.41 Å [icosahedron]", "Al1": "4 Mn at 2.71 Å, 9 Al (5 at 2.79 to 2.81 and 4 at 3.27 Å) and 1 Eu at 3.06 Å", "Al2": "4 Mn at 2.59 Å, 6 Al (2 at 2.80, 2 at 2.81 and 2 at 2.87 Å) and 2 Eu at 3.31 Å [distorted icosahedron]"}, "lowest_mixture_of_other_formulas": [{"formula": "Mn3Al5", "space_group": "I4/mmm", "share_of_atoms": 0.615, "formation_energy_eV_per_atom": -0.283, "structure_is_from": "Alexandria"}, {"formula": "EuAl2", "space_group": "Fd-3m", "share_of_atoms": 0.231, "formation_energy_eV_per_atom": -0.442, "structure_is_from": "the Materials Project"}, {"formula": "MnAl", "space_group": "P4/mmm", "share_of_atoms": 0.154, "formation_energy_eV_per_atom": -0.324, "structure_is_from": "the Materials Project"}], "energy_above_that_mixture_meV_per_atom": 12}, "notes_on_the_results": {"notes": ["The formation energy is relative to distorted bcc Eu (antiferromagnetic in r²SCAN), antiferromagnetic δ-Mn (lower in r²SCAN than its usual form) and fcc Al.", "The relaxed crystal is itself among the listed phases, one built by analogy with a form of PrMn₄Al₈.", "The magnetic order is undecided, since the lowest states are too close to rank with confidence.", "A non-collinear magnetic order, of which none was calculated, is likely to be lower."]}, "run_times": {"relaxation_and_ground_state": ["r²SCAN single point, 5 runs (13 atoms, spin-polarised): from 16 s (45 k-points) to 19 s (160 k-points, light settings) on 4 vCPUs, summing to 83 s.", "r²SCAN single point, 12 runs (spin-polarised): from 9 s (13 atoms, 160 k-points, light settings) to 1.9 min (26 atoms, 324 k-points) on 16 vCPUs (AMD EPYC), summing to 5.4 min.", "r²SCAN relaxation, 5 runs (spin-polarised): from 14 s (13 atoms, 180 k-points, 5 steps) to 87 s (26 atoms, 120 k-points, 5 steps) on 16 vCPUs (AMD EPYC), summing to 3.0 min.", "r²SCAN single point with band energies (13 atoms, 648 k-points, bands at 140 k-points, spin-polarised): 17 s on 16 vCPUs (AMD EPYC).", "Together these used 2.4 vCPU-hours."]}}